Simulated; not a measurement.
{"formula": "KNaHfS3", "space_group": "C2/m", "property": "spin–orbit splittings at the band edges", "method": {"name": "r²SCAN with spin–orbit coupling", "program": "dft", "known_error": "In our tests on 11 semiconductors with no atom heavier than tellurium, r²SCAN's split-off energies were typically 5% under the measured ones (in Carrier and Wei, arXiv:cond-mat/0403409), while its gaps are usually too narrow, and its spin splittings have had only one test against measurement (Sakano et al., arXiv:1205.3005)."}, "notes": ["The bands, and so the gap, were made self-consistent with spin–orbit coupling, with no atom moved.", "The crystal has an inversion, which with time reversal keeps every level twofold, so no band's spins are split.", "Coordinates of k are in the reciprocal axes of the conventional cell.", "The remaining notes are on the crystal's structure and ground state.", "The gap in r²SCAN is typically 20 to 30% too narrow, by our tests."], "caution": "Some of these results are doubtful; see the notes after them.", "values": {"r²SCAN_gap_without_the_coupling_eV": 2.6, "r²SCAN_gap_with_the_coupling_eV": 2.55, "valence_top_at": "Γ", "conduction_bottom_at": "near k = (0.54, 0, −0.33)", "valence_spin_splitting_meV": 0, "valence_spin_splitting_coefficient_α_eV_Å": 0, "conduction_spin_splitting_meV": 0, "conduction_spin_splitting_coefficient_α_eV_Å": 0}, "structure": {"cell": {"a": 6.768, "b": 11.555, "c": 7.348, "beta": 106.55}, "sites": [["K", "4g", 0, 0.3451, 0], ["Na", "2a", 0, 0, 0], ["Na", "2d", 0, 0.5, 0.5], ["Hf", "4h", 0, 0.1685, 0.5], ["S", "4i", 0.1884, 0, 0.7077], ["S", "8j", 0.2471, 0.32, 0.7014]], "relaxed_in": "r²SCAN", "starting_structure": "a calculated one from the Open Quantum Materials Database"}, "ground_state": {"method": "r²SCAN", "program": "dft", "energy_above_hull_meV_per_atom": 10, "magnetic_order": "none"}, "notes_on_the_results": {"notes": ["Without the coupling, the valence edge at Γ has three levels within 295 meV. With it, the second pair of levels there lies 100 meV lower than the first, and the third 367 meV lower. The closest fit to one threefold level has a split-off energy of 170 meV. That doesn't count as a value, since without the coupling another level lies only 287 meV beyond them, and may be among those pairs.", "Without the coupling, the conduction edge isn't a threefold level that lies clear of the other bands, so it gets no split-off energy."]}, "run_times": {"this_property": ["r²SCAN+SOC single point with band energies (12 atoms, 32 k-points, with a search for the band edges over many further k-points): 24 s on 16 vCPUs (Intel Xeon)."]}}